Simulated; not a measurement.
{"formula": "Ag3TaTe4", "space_group": "P-43m", "property": "phonon spectrum", "method": {"name": "harmonic phonons by finite displacements in r²SCAN+rVV10", "program": "The DFT code for the forces and phonopy 4.13 for the interpolation, with our own scripts for the force constants and sums", "known_error": "In our tests of r²SCAN on insulators without moments, the highest optical frequency at Γ, without any longitudinal shift, was typically 1.3% from the measured one (91 crystals) and the entropy at 298 K 1.2% (62), with nine in ten within about 6 and 4%, but one soft polar mode was 30% too low."}, "notes": ["The force constants are from frozen waves at 4 distinct wavevectors, on a superlattice that is at least 12 Å across.", "The LO–TO splitting is from Born charges and ε∞ found by perturbation theory with r²SCAN.", "The optical frequencies at Γ are without the shift of the longitudinal modes.", "The sums over the modes are given whether or not the crystal survives to each temperature, and leave out anharmonicity and thermal expansion.", "An instability between the calculated wavevectors could be missed, as could a weak one to a uniform strain.", "The Debye temperature is that of a Debye spectrum with the same mean frequency, and can lie far from the usual one, which rests on the sound waves.", "The dispersion's lines are in the reciprocal axes of the conventional cell, and run from Γ up to the wave that doubles the primitive cell. A point with * is interpolated, which is least sure for the lowest branches, and can make a real mode imaginary. At ζ = 0 the longitudinal modes have their shift for that direction.", "The values leave out spin–orbit coupling.", "The remaining notes are on the crystal's structure and ground state.", "r²SCAN+rVV10 puts Cu's and Ag's filled d levels too high, so such a compound's gap is typically 0.6 to 1.1 eV too narrow, and can close.", "With spin–orbit coupling a gap in r²SCAN+rVV10 is usually too narrow, so it needn't be nearer the real one than the gap without."], "values": {"has_imaginary_modes": false, "highest_frequency_cm-1": 201, "optical_frequencies_at_gamma_cm-1": [34, 34, 34, 76, 76, 76, 109, 109, 109, 134, 134, 150, 150, 150, 154, 154, 154, 164, 199, 199, 199], "highest_longitudinal_frequency_at_gamma_cm-1": 201, "frequencies_at_zone_boundary_cm-1": {"X": [17, 17, 37, 37, 40, 46, 77, 77, 78, 102, 108, 108, 132, 139, 146, 149, 149, 152, 155, 155, 171, 198, 198, 199], "M": [18, 32, 37, 37, 48, 48, 61, 78, 88, 101, 101, 109, 138, 141, 141, 148, 151, 151, 155, 156, 173, 199, 199, 200], "R": [22, 22, 22, 50, 50, 50, 60, 60, 103, 103, 103, 104, 143, 143, 143, 150, 150, 150, 154, 154, 175, 201, 201, 201]}, "dispersion_cm-1": {"(ζ, 0, 0)": {"ζ = 0": [0, 0, 0, 34, 34, 34, 76, 76, 78, 109, 109, 109, 134, 134, 150, 150, 150, 154, 154, 154, 164, 199, 199, 201], "ζ = 1/8*": [7, 7, 16, 34, 34, 35, 76, 76, 78, 108, 109, 109, 134, 135, 150, 150, 151, 153, 154, 154, 166, 199, 199, 201], "ζ = 1/4*": [12, 12, 31, 35, 35, 37, 77, 77, 79, 105, 108, 108, 133, 136, 150, 150, 150, 151, 155, 155, 168, 198, 198, 200], "ζ = 3/8*": [15, 15, 36, 36, 40, 42, 77, 77, 78, 103, 108, 108, 132, 138, 147, 149, 149, 152, 155, 155, 170, 198, 198, 199], "ζ = 1/2": [17, 17, 37, 37, 40, 46, 77, 77, 78, 102, 108, 108, 132, 139, 146, 149, 149, 152, 155, 155, 171, 198, 198, 199]}, "(ζ, ζ, 0)": {"ζ = 0": [0, 0, 0, 34, 34, 34, 76, 76, 78, 109, 109, 109, 134, 134, 150, 150, 150, 154, 154, 154, 164, 199, 199, 201], "ζ = 1/8*": [10, 13, 20, 34, 35, 36, 76, 77, 79, 107, 108, 109, 134, 135, 150, 150, 150, 152, 154, 154, 166, 199, 199, 200], "ζ = 1/4*": [20, 23, 34, 34, 37, 41, 73, 77, 83, 103, 106, 109, 134, 137, 147, 149, 150, 150, 155, 155, 170, 199, 199, 199], "ζ = 3/8*": [22, 28, 36, 38, 43, 46, 66, 78, 86, 101, 103, 109, 136, 139, 143, 148, 151, 151, 155, 156, 172, 199, 199, 199], "ζ = 1/2": [18, 32, 37, 37, 48, 48, 61, 78, 88, 101, 101, 109, 138, 141, 141, 148, 151, 151, 155, 156, 173, 199, 199, 200]}, "(ζ, ζ, ζ)": {"ζ = 0": [0, 0, 0, 34, 34, 34, 76, 76, 78, 109, 109, 109, 134, 134, 150, 150, 150, 154, 154, 154, 164, 199, 199, 201], "ζ = 1/8*": [14, 14, 24, 34, 36, 36, 76, 76, 81, 107, 107, 109, 135, 135, 150, 150, 150, 151, 155, 155, 167, 199, 199, 200], "ζ = 1/4*": [25, 25, 31, 40, 40, 41, 72, 72, 88, 103, 103, 109, 137, 137, 146, 150, 150, 150, 155, 155, 171, 199, 199, 199], "ζ = 3/8*": [25, 25, 26, 45, 45, 48, 65, 65, 96, 103, 103, 107, 141, 141, 143, 150, 150, 150, 154, 154, 174, 200, 200, 200], "ζ = 1/2": [22, 22, 22, 50, 50, 50, 60, 60, 103, 103, 103, 104, 143, 143, 143, 150, 150, 150, 154, 154, 175, 201, 201, 201]}}, "density_of_states": {"bin_width_cm-1": 20, "percent_of_modes": [2, 16, 7, 9, 4, 13, 7, 26, 4, 11, 1]}, "mean_frequency_cm-1": 112, "mean_frequency_by_element_cm-1": {"Ag": 97, "Ta": 135, "Te": 118}, "debye_temperature_of_the_mean_frequency_K": 215, "widest_gap_cm-1": 23, "branch_groups": [{"branches": 6, "range_cm-1": [0, 50], "kinetic_energy_percent": {"Te": 47, "Ag": 43}}, {"branches": 6, "range_cm-1": [60, 109], "kinetic_energy_percent": {"Ag": 53, "Te": 31, "Ta": 16}}, {"branches": 8, "range_cm-1": [132, 156], "kinetic_energy_percent": {"Te": 64, "Ag": 35}}, {"branches": 1, "range_cm-1": [164, 175], "kinetic_energy_percent": {"Te": 83, "Ag": 17}}, {"branches": 3, "range_cm-1": [198, 201], "kinetic_energy_percent": {"Ta": 48, "Te": 46}}], "zero_point_energy_meV_per_atom": 20.9, "vibrational_free_energy_meV_per_atom": {"50 K": 19, "100 K": 11, "200 K": -19, "298 K": -61, "600 K": -233, "1000 K": -521}, "vibrational_entropy_J_per_K_mol_atoms": {"50 K": 9.7, "100 K": 20.8, "200 K": 35.9, "298 K": 45.4, "600 K": 62.6, "1000 K": 75.2}, "isochoric_heat_capacity_J_per_K_mol_atoms": {"50 K": 12.1, "100 K": 19.6, "200 K": 23.3, "298 K": 24.2, "600 K": 24.8, "1000 K": 24.9}, "isochoric_specific_heat_at_298_K_J_per_g_K": 0.191, "mean_on_site_force_constant_N_per_m": {"Ag": 76, "Ta": 242, "Te": 129}, "rms_displacement_along_one_axis_at_298_K_Å": {"Ag": 0.167, "Ta": 0.114, "Te": 0.144}, "rms_displacement_along_one_axis_at_0_K_Å": {"Ag": 0.05, "Ta": 0.034, "Te": 0.043}}, "structure": {"cell": {"a": 6.352}, "sites": [["Ag", "3c", 0, 0.5, 0.5], ["Ta", "1b", 0.5, 0.5, 0.5], ["Te", "4e", 0.2548, 0.2548, 0.2548]], "relaxed_in": "r²SCAN+rVV10", "starting_structure": "a calculated one, made by putting other elements into a structure from the Materials Project or the Crystallography Open Database and relaxing it with the learned potential PET-OMat"}, "ground_state": {"method": "r²SCAN+rVV10", "program": "dft", "energy_above_hull_meV_per_atom": 0, "magnetic_order": "none"}, "notes_on_the_results": {"notes": ["The zone's boundary is listed only where a wave doubles the cell. The softest mode there has 50% of its kinetic energy on Te, 36% on Ag and 15% on Ta, and moves the atoms mostly across the wavevector. Ag moves furthest.", "The remaining notes are on the crystal's structure and ground state.", "The crystal's relaxation began in space group Cmm2 with 8 atoms in the primitive cell, and ended within 0.03 Å of the higher symmetry of space group P-43m."]}, "run_times": {"this_property": ["r²SCAN+rVV10 single point (8 atoms, 128 k-points): 11 s on 4 vCPUs (AMD EPYC).", "r²SCAN+rVV10 single point, 15 runs: from 10 s (8 atoms, 128 k-points) to 30 s (16 atoms, 64 k-points) on 16 vCPUs (AMD EPYC), summing to 5.3 min.", "r²SCAN DFPT permittivity and Born charges with their ground state (8 atoms, 54 k-points, 288-point k-mesh for the field's response in a reduced basis): 3.7 min on 16 vCPUs (AMD EPYC).", "phonopy, phonon spectrum and thermal properties from given force constants (8 atoms): 2 s on 4 vCPUs (AMD EPYC).", "phonopy, phonon density of states from given force constants (8 atoms): 2 s on 4 vCPUs (AMD EPYC).", "phonopy, phonon dispersion from given force constants (8 atoms): 2 s on 4 vCPUs (AMD EPYC).", "Together these used 2.4 vCPU-hours."]}}